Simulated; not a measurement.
{"formula": "Ba4PtAu2", "space_group": "C2/m", "property": "Mössbauer parameters", "of": {"nucleus": "197Au"}, "method": {"name": "r²SCAN", "program": "dft", "known_error": "Those of linear gold(I) were 11 to 38% too small, and those of square-planar gold(III) up to 1.9 mm/s off, most of all where the measured one is near zero."}, "notes": ["Spin–orbit coupling is left out, which can move the gradients at and beside Pt and Au. In our tests it moved some heavy elements' by next to nothing, and Bi's in Bi₂Se₃ by over half.", "The line was fitted to shifts from −1.47 to +2.45 mm/s, so one outside that range may be further off."], "values": {"sites": {"Au": {"isomer_shift_mm_per_s": null, "quadrupole_splitting_mm_per_s": -0.1, "Vzz_1e21_V_per_m2": -0.96, "asymmetry": 0.05, "Vzz_axis": "towards a neighbouring Ba"}}}, "structure": {"cell": {"a": 17.134, "b": 4.66, "c": 8.025, "beta": 118.15}, "sites": [["Ba", "4i", 0.1237, 0, 0.4404], ["Ba", "4i", 0.379, 0, 0.0308], ["Pt", "2a", 0, 0, 0], ["Au", "4i", 0.2593, 0, 0.2596]], "relaxed_in": "r²SCAN", "starting_structure": "a calculated one from the Alexandria database"}, "ground_state": {"method": "r²SCAN", "program": "dft", "energy_above_hull_meV_per_atom": 50, "magnetic_order": "none"}, "notes_on_the_results": {"notes": ["The parameters are for atoms at rest. Velocities are for the γ ray of 77.3 keV. The splitting has the sign of eQVzz, for the ground level's tabulated quadrupole moment Q of +547 mb (Stone, IAEA, INDC(NDS)-0833, 2021).", "At Au the isomer shift comes out as +8.58 mm/s.", "At Au, a coarser mesh of k-points changes the quadrupole splitting by 0.01 mm/s.", "By Löwdin's projections in the DFT code, Au's d orbitals hold 9.72 electrons, and dxy + dx²−y² − (dxz + dyz)/2 − dz² is 0.00, with z along the axis of Vzz. These counts move charge from anions to cations, so they compare only between sites with like neighbours, and to about 0.03 electron. A positive imbalance makes Vzz more positive, but uneven p orbitals, which aren't counted, often outweigh it.", "The isomer shift is against a source in Pt, from the density at the nucleus by a straight line that is fitted to the measured shifts of 12 sites. It misses those by nearly a fifth of their range, so the shift isn't given as a value."]}, "run_times": {"this_property": ["r²SCAN single point with electric field gradients (7 atoms, 1,500 k-points): 48 s on 16 vCPUs (Intel Xeon).", "r²SCAN single point with electric field gradients on a coarser k-mesh as a check (7 atoms, 768 k-points): 85 s on 4 vCPUs (Intel Xeon).", "r²SCAN single point (7 atoms, 324 k-points): 19 s on 16 vCPUs (AMD EPYC).", "Together these used 24 vCPU-minutes."]}}